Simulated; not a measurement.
{"formula": "NaCu3F7", "space_group": "C2/c", "property": "relaxed structure and formation energy", "method": {"name": "r²SCAN", "program": "dft", "known_error": "On oxides and halides in our tests, it missed measured formation enthalpies by 0.07 eV per atom and volumes by 1% on average. Its competing phases and elements may have used any of our builds. Put on one zero, their energies agreed within 0.13 meV per atom in nine of ten, but about one magnetic run in fifty ended in another state."}, "notes": ["A learned potential took the relaxation's first steps, and DFT finished it. No distortion of lower symmetry was looked for, except any that an order of spins or orbitals brings, so the crystal may be unstable against one.", "The hull is built from a list of measured and predicted phases of these elements, in the same method. Most of those were relaxed by a learned potential and then loosely by DFT, which in a few left the potential's cell as it was.", "In our tests the cohesive energies of 22 transition metals missed by 0.4 eV per atom on average, and a compound carries its elements' errors in proportion.", "A label such as Cu1 counts that element's sites, in the structure's order.", "The formation energy is relative to bcc Na, fcc Cu and F₂ molecules.", "Our list of phases has no other structure of this formula, so none was compared.", "r²SCAN can choose the wrong magnetic order, or give one to a crystal that really has none."], "caution": "Some of these results are doubtful; see the notes after them.", "structure": {"cell": {"a": 12.066, "b": 7.292, "c": 6.894, "beta": 120.65}, "sites": [["Na", "4a", 0, 0, 0], ["Cu", "4b", 0, 0.5, 0], ["Cu", "4c", 0.25, 0.25, 0], ["Cu", "4d", 0.25, 0.25, 0.5], ["F", "4e", 0, 0.3936, 0.25], ["F", "8f", 0.0947, 0.2948, -0.0027], ["F", "8f", 0.1545, 0.0357, 0.3938], ["F", "8f", 0.1724, 0.2971, 0.6822]], "relaxed_in": "r²SCAN", "before_relaxation": {"source": "a measured one from the Crystallography Open Database", "space_group": "C2/c", "cell": {"a": 12.124, "b": 7.344, "c": 6.924, "beta": 120.59}, "sites": [["Na", "4a", 0, 0, 0], ["Cu", "4b", 0, 0.5, 0], ["Cu", "4c", 0.25, 0.25, 0], ["Cu", "4d", 0.25, 0.25, 0.5], ["F", "4e", 0, 0.393, 0.25], ["F", "8f", 0.0976, 0.2975, 0.0044], ["F", "8f", 0.1579, 0.0336, 0.4014], ["F", "8f", 0.1708, 0.2992, 0.6814]]}}, "values": {"formation_energy_eV_per_atom": -2.051, "energy_above_hull_meV_per_atom": 1, "cohesive_energy_eV_per_atom": 3.77, "band_gap_eV": 1.44, "gap_is_direct": false, "least_direct_gap_eV": 1.48, "density_g_per_cm3": 4.41, "volume_Å3_per_atom": 11.86, "magnetic_order": "antiferromagnetic", "kind_of_order_is_decided_in_this_method": true, "net_moment_μB_per_formula_unit": 0.0, "dimensions_of_bonding": 3, "is_polar": false, "nearest_neighbours_Å": {"Cu–F": 1.86, "Na–F": 2.34}, "neighbours": {"Na": "8 F (6 at 2.34 to 2.44 and 2 at 2.82 Å) [2 more F at 3.35 Å]", "Cu1 and Cu2": "6 F (4 at 1.89 to 1.92 and 2 at 2.31 to 2.33 Å) [CuF₆ octahedron, uneven bonds, angles 79 to 101°]", "Cu3": "4 F (2 at 1.86 and 2 at 1.94 Å) [CuF₄ square]", "F1": "2 Cu at 1.89 Å (132° apart)", "F2": "2 Cu at 1.89 Å (138° apart) and 1 Na at 2.44 Å", "F3": "2 Cu at 1.86 and 2.31 Å and 2 Na at 2.34 and 2.40 Å", "F4": "3 Cu (1 at 1.92, 1 at 1.94 and 1 at 2.33 Å, the nearest two 126° apart) and 1 Na at 2.82 Å"}, "shortest_distances_of_other_pairs_Å": {"Na–Na": 3.45, "Cu–Cu": 3.45, "Na–Cu": 3.52}, "lowest_mixture_of_other_formulas": [{"formula": "CuF2", "space_group": "P2_1/c", "share_of_atoms": 0.545, "formation_energy_eV_per_atom": -1.833, "structure_is_from": "the Materials Project"}, {"formula": "NaCuF3", "space_group": "P-1", "share_of_atoms": 0.455, "formation_energy_eV_per_atom": -2.317, "structure_is_from": "the Materials Project"}], "energy_above_that_mixture_meV_per_atom": 1}, "measured": ["Measured at an unlisted temperature: a = 12.124 Å, b = 7.344 Å, c = 6.924 Å and β = 120.59° (Renaudin et al., Journal of Solid State Chemistry, 1988; COD 1000232). The relaxed volume is 1.7% smaller. In the measured cell, the relaxed fractional coordinates put every atom within 0.05 Å of its measured place.", "Measured: volume 12.06 Å³/atom (diffraction)."], "notes_on_the_results": {"notes": ["Through its 8 F, Na shares edges with 2 Na and 8 Cu, and corners with 2 Cu. Through its 6 F, Cu1 shares edges with 2 Na, and corners with 8 Cu (Cu–F–Cu 111 to 138°). Through its 6 F, Cu2 shares edges with 4 Na, and corners with 8 Cu (Cu–F–Cu 121 to 138°). Through its 4 F, Cu3 shares edges with 2 Na, and corners with 2 Na and 6 Cu (Cu–F–Cu 111 to 126°).", "The relaxed crystal is itself among the listed phases, one from the Materials Project, and the Materials Project or the COD lists a sample in its space group.", "The band gap is indirect, from Γ to a point near k = (0.66, 0.11, −0.61). The least direct gap lies at a point near k = (0.62, 0.06, −0.63). Here k is in the reciprocal axes of the conventional cell.", "Without a U, the gap in r²SCAN of a compound with moments on an open d shell can be several times too narrow."]}, "run_times": {"relaxation_and_ground_state": ["The learned potential PET-MAD, first guess at the structure, which DFT may not use (22 atoms): 14 s on 4 vCPUs (Intel Xeon).", "r²SCAN single point, 44 runs (spin-polarised): from 7 s (22 atoms, 72 k-points, light settings) to 53 s (44 atoms, 36 k-points, light settings) on 16 vCPUs (AMD EPYC), summing to 15 min.", "r²SCAN single point (22 atoms, 72 k-points, light settings): 23 s on 4 vCPUs (AMD EPYC).", "r²SCAN relaxation, 3 runs (22 atoms, spin-polarised, 5 steps): from 20 s (72 k-points) to 21 s (48 k-points) on 16 vCPUs (AMD EPYC), summing to 61 s.", "r²SCAN single point with band energies, 3 runs (22 atoms, 150 k-points, spin-polarised): from 26 s (bands at 30 k-points) to 45 s (bands at 132 k-points) on 16 vCPUs (AMD EPYC), summing to 1.9 min.", "Together these used 4.9 vCPU-hours."]}}